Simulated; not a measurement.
{"material": "amorphous Pb₄₆Bi₃₉W₁₅ oxide", "family": "optical oxide films and glasses", "design": {"base": "Pb", "second": "W", "second_percent": 15, "third": "Bi", "third_percent": 39, "fourth": null, "fourth_percent": 0}, "nominal_atomic_percent": {"Bi": 15.63, "O": 59.92, "Pb": 18.44, "W": 6.01}, "method": "One cell of this glass, which learned potentials quenched from the melt and DFT then relaxed. One cell's values scatter about the glass's. Springs kept the hot anions from pairing. So fast a quench leaves more disorder than a real glass has, and the composition may really crystallise or unmix. VASP then calculated the cells in r²SCAN+rVV10 at one k-point, without spin. A cell counts as relaxed if no force is over 0.15 eV/Å. A learned potential proposes how the ions follow a strain or a field, and directions in which it slides are pinned. That can leave one cell's modulus a fifth too high. The moduli are Voigt's averages, an upper bound. Neighbours are counted within 1.32 times the cation's usual distance to its three nearest anions, and their means are over the cations. The mean bond length averages each kind of bond's median. The formation energy is from the elements' crystals and molecules, whose runs had their own cutoff and k-meshes, with no correction. The electrons' responses are plain r²SCAN's. The spectrum is of independent electrons on a finer mesh, with the empty bands raised by HSE06's shift. Tauc's line is fitted where α is 30,000 to 200,000 per cm, and no gap is given where it ends well below the cells' lowest transitions. The index is at 633 nm, from ε∞ in a finite field, with that spectrum's dispersion.", "check_against_measurements": {"summary": "Against measurements on dense films and bulk glasses of oxides and oxynitrides, this method's mean error, and its root-mean-square error in a change, were: density 1% low and 5% (45 cases); Young's modulus 18% low and 21% (29 cases); index 1% high and 3% (34 cases); dielectric constant κ 3% low and 37% (76 cases); Tauc gap 13% low and 23% (31 cases, and 1 with no value). Over amorphous materials of all sorts, they were 1% high and 2% for 50 bond lengths, and 1% high and 13% for 53 coordination numbers. No formation energy or thermal conductivity was compared.", "properties": {"density": {"bar": "met", "least_change_taken_as_resolved": "12%"}, "Young's modulus": {"bar": "missed, with an error in a change of 21% (23% among films), against a bar of 11% and 64% for predicting no change", "least_change_taken_as_resolved": "26%"}, "refractive index": {"bar": "missed, with an error in a change of 4.1% among films, against a bar of 3.5% and 19% for predicting no change", "least_change_taken_as_resolved": "7%"}, "dielectric constant κ": {"bar": "missed, with an error in a change of 37% (45% among films), against a bar of 15% and 90% for predicting no change", "least_change_taken_as_resolved": "57%"}, "Tauc gap": {"bar": "missed, with an error in a change of 23%, against a bar of 9% and 39% for predicting no change", "least_change_taken_as_resolved": "26%"}, "mean bond length": {"bar": "missed, with an error in a change of 2.7% among films, against a bar of 2% and 22% for predicting no change", "least_change_taken_as_resolved": "4%"}, "mean coordination number": {"bar": "missed, with an error in a change of 13% (15% among films), against a bar of 10% and 69% for predicting no change", "least_change_taken_as_resolved": "17%"}}}, "atoms_in_the_cell": {"Bi": 16, "O": 61, "Pb": 19, "W": 6}, "density_g_per_cm3": 8.314, "youngs_modulus_gpa": 34.688, "mean_coordination": 4.951, "mean_bond_length_angstrom": 2.277, "formation_energy_ev_per_atom": -1.52, "static_dielectric_constant": 25.521, "refractive_index": 2.353, "tauc_gap_ev": 3.147, "bulk_modulus_gpa": 29.948, "shear_modulus_gpa": 13.271, "electronic_dielectric_constant": 5.084, "hse06_gap_between_levels_at_gamma_ev": 3.037, "failures": [], "structure_from_the_learned_potential": {"cubic_cell_side_angstrom": 12.706, "positions_angstrom": {"Bi": [[11.674, 2.361, 1.812], [8.414, 6.222, 0.018], [1.863, 10.97, 3.899], [9.175, 9.189, 7.413], [9.963, 3.524, 11.233], [0.924, 8.395, 0.155], [5.497, 7.739, 6.493], [8.607, 2.811, 3.246], [12.273, 4.305, 4.569], [11.53, 8.431, 4.838], [4.391, 0.544, 10.738], [10.161, 12.324, 9.007], [4.906, 10.975, 4.962], [11.855, 0.612, 5.552], [9.101, 6.15, 4.503], [4.677, 1.933, 6.959]], "O": [[0.868, 6.418, 0.693], [10.746, 11.994, 4.248], [1.0, 6.784, 6.002], [4.215, 6.113, 5.231], [6.763, 6.938, 11.682], [7.852, 4.247, 0.153], [5.693, 8.724, 4.567], [10.066, 4.289, 3.555], [6.038, 1.85, 11.214], [11.693, 0.171, 1.15], [9.626, 5.635, 11.011], [5.235, 5.413, 2.824], [5.959, 11.869, 10.587], [11.231, 3.928, 0.132], [9.003, 7.82, 8.997], [3.729, 9.185, 8.659], [8.217, 6.757, 2.726], [5.013, 4.627, 10.823], [1.913, 12.437, 2.262], [2.674, 8.825, 1.038], [7.091, 8.956, 7.222], [11.543, 4.041, 9.848], [10.931, 1.639, 9.699], [6.0, 6.496, 8.8], [0.892, 9.134, 7.85], [3.103, 10.049, 5.683], [5.491, 8.363, 1.596], [0.673, 11.73, 5.581], [9.444, 8.481, 4.851], [11.408, 7.666, 6.797], [4.387, 0.7, 8.681], [11.609, 3.102, 7.13], [6.701, 6.206, 5.596], [4.072, 10.366, 3.106], [1.783, 8.204, 10.847], [12.318, 2.189, 3.992], [9.01, 1.743, 5.002], [9.905, 0.244, 7.035], [4.77, 3.515, 5.003], [1.163, 3.247, 9.036], [8.624, 10.694, 8.864], [12.117, 6.695, 9.026], [12.542, 4.446, 2.43], [7.306, 4.167, 4.268], [7.561, 4.175, 9.511], [6.793, 11.226, 1.176], [4.579, 8.74, 11.33], [8.282, 0.629, 9.229], [11.282, 6.614, 3.863], [0.973, 2.296, 1.15], [6.181, 0.111, 3.782], [0.145, 0.846, 8.056], [1.889, 6.475, 8.44], [7.137, 1.643, 1.198], [4.846, 0.332, 1.493], [6.608, 1.27, 6.855], [1.744, 4.4, 4.198], [8.547, 12.659, 2.619], [2.86, 10.941, 10.724], [5.126, 3.796, 8.01], [3.293, 12.488, 4.624]], "Pb": [[4.808, 6.884, 0.057], [2.556, 4.971, 6.189], [3.86, 7.999, 3.201], [3.328, 1.284, 2.977], [7.411, 8.827, 2.932], [10.37, 11.426, 2.137], [10.009, 5.833, 8.697], [1.033, 0.216, 0.308], [6.973, 8.46, 9.839], [8.568, 12.261, 4.989], [6.635, 11.858, 8.299], [4.471, 10.474, 0.823], [7.702, 0.374, 11.422], [2.0, 11.168, 7.358], [8.604, 2.286, 7.263], [5.835, 3.334, 0.203], [0.809, 5.213, 10.253], [2.011, 4.398, 1.936], [11.404, 5.935, 1.349]], "W": [[5.622, 5.003, 4.494], [12.279, 2.444, 8.638], [5.929, 4.771, 9.32], [3.198, 9.26, 10.323], [6.639, 0.098, 2.03], [0.531, 7.398, 7.667]]}}, "structure_relaxed_by_dft": {"cubic_cell_side_angstrom": 12.319, "positions_angstrom": {"Bi": [[11.626, 1.959, 1.754], [7.892, 6.023, 12.121], [1.347, 10.647, 3.512], [9.292, 8.99, 7.271], [9.562, 3.11, 10.99], [0.661, 7.816, 11.891], [5.341, 7.526, 6.494], [8.278, 2.709, 2.709], [11.968, 4.162, 4.509], [11.878, 7.872, 5.114], [4.436, 0.843, 10.587], [9.783, 11.865, 8.667], [4.389, 10.621, 4.734], [11.258, 0.696, 5.212], [8.854, 5.846, 4.488], [4.526, 2.0, 6.685]], "O": [[0.732, 5.842, 0.22], [10.338, 11.897, 3.572], [0.346, 6.485, 6.596], [4.133, 5.931, 5.302], [6.234, 5.645, 10.853], [7.658, 4.071, 0.463], [5.376, 8.566, 4.32], [9.896, 4.177, 3.288], [6.151, 1.353, 11.975], [10.979, 0.247, 0.377], [9.483, 5.322, 10.892], [5.036, 5.42, 2.745], [5.706, 11.489, 10.308], [10.512, 3.38, 0.507], [9.207, 7.566, 8.812], [4.291, 9.619, 8.097], [8.183, 6.758, 2.739], [4.973, 3.424, 10.119], [1.139, 0.046, 1.999], [2.376, 8.198, 0.665], [7.155, 8.547, 7.238], [11.498, 3.63, 9.977], [10.698, 1.336, 9.641], [5.556, 6.185, 8.401], [1.591, 9.465, 8.333], [2.455, 9.668, 5.263], [5.159, 8.043, 1.284], [0.159, 11.242, 5.31], [9.779, 7.836, 5.526], [11.768, 8.624, 7.409], [4.767, 0.905, 8.516], [11.626, 3.188, 7.235], [6.601, 6.121, 5.409], [3.557, 10.049, 2.825], [1.886, 7.927, 10.097], [0.424, 2.022, 4.086], [8.69, 1.708, 4.578], [9.299, 0.036, 6.638], [4.597, 3.369, 4.718], [1.424, 2.283, 9.175], [8.211, 10.303, 9.335], [12.207, 6.641, 9.375], [0.084, 4.118, 2.346], [7.179, 4.135, 4.036], [7.725, 4.141, 9.079], [6.287, 11.05, 0.796], [4.36, 8.55, 10.649], [8.009, 0.696, 8.969], [11.233, 6.291, 3.867], [0.873, 2.187, 0.247], [5.747, 11.958, 3.391], [12.172, 0.543, 7.651], [2.488, 7.019, 7.718], [6.059, 2.161, 2.219], [4.169, 0.379, 1.274], [6.332, 1.105, 6.184], [1.614, 5.12, 4.297], [7.975, 0.366, 1.929], [2.934, 10.921, 10.255], [5.572, 3.681, 7.485], [2.71, 12.162, 4.343]], "Pb": [[4.102, 6.777, 12.004], [2.392, 5.056, 6.419], [3.593, 7.737, 3.061], [2.575, 1.529, 2.918], [6.968, 8.649, 2.608], [9.698, 11.215, 1.567], [10.226, 5.568, 8.665], [0.804, 12.302, 12.068], [7.129, 8.32, 9.538], [8.114, 11.912, 4.582], [6.345, 11.519, 8.035], [4.115, 10.163, 0.512], [7.66, 11.973, 11.198], [1.785, 11.358, 6.847], [8.15, 2.217, 6.875], [5.501, 3.456, 0.346], [1.162, 3.927, 11.073], [2.158, 4.84, 2.169], [10.793, 5.487, 1.511]], "W": [[5.487, 4.885, 4.371], [12.06, 2.123, 8.589], [6.0, 4.551, 9.116], [3.203, 9.37, 9.474], [5.953, 0.332, 1.738], [0.829, 7.646, 8.192]]}}, "run_times": ["melt and quench on the learned potential PET-MAD-S 1.6 (with VASP's single points, to correct its pressure), 6 runs (100 to 102 atoms): 5,118 to 7,899 s each on 4 vCPUs (AMD EPYC, Intel Xeon).", "r²SCAN+rVV10 relaxation in VASP, 6 runs (100 to 102 atoms): 3,079 to 7,861 s each on 16 vCPUs (AMD EPYC, Intel Xeon).", "r²SCAN response to a field in VASP, 4 runs (100 to 102 atoms): 3,224 to 8,427 s each on 16 vCPUs (AMD EPYC, Intel Xeon).", "r²SCAN+rVV10 force constants in VASP, 4 runs (100 to 102 atoms): 754 to 860 s each on 16 vCPUs (AMD EPYC).", "r²SCAN+rVV10 elastic constants in VASP, 6 runs (100 to 102 atoms): 1,171 to 2,383 s each on 16 vCPUs (AMD EPYC, Intel Xeon).", "HSE06 levels in VASP, 4 runs (100 to 102 atoms): 343 to 724 s each on 16 vCPUs (AMD EPYC, Intel Xeon).", "r²SCAN optical spectrum in VASP, 4 runs (100 to 102 atoms): 876 to 1,815 s each on 16 vCPUs (AMD EPYC, Intel Xeon).", "a step, with no result, 2 runs: 6,592 to 6,883 s each on 16 vCPUs (AMD EPYC)."]}